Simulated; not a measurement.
{"formula": "Na3Th2PuN6", "space_group": "C2/m", "property": "magnetic ground state among collinear orders", "method": {"name": "r²SCAN", "program": "dft", "known_error": "On compounds of Ce, Yb and the actinides in our tests, it told rightly whether a magnet has a net moment or is an antiferromagnet in 29 of 41, and gave moments to 30 of 43 that have no magnetic order."}, "notes": ["The moments are spins alone, and a site's is that within a sphere whose radius is about 0.4 of its atom's shortest bond.", "A label such as N1 counts that element's sites, in the structure's order.", "The values with spin–orbit coupling rest on a further run, with no atom moved and the spins started along c. All the others leave it out. A small change in an actinide's spin doesn't show that the coupling matters little.", "A partly filled 5f shell has several states in r²SCAN, and a calculation can end in one that is up to 0.1 eV per atom above the lowest, with another gap and another ranking of the magnetic orders.", "The moments on plutonium are the spins alone, without the orbital moment, which opposes the spin and is usually as large or larger. The real moments on plutonium, and their order, may be quite different, or they may vanish.", "r²SCAN puts the filled 5f levels of plutonium too high and the empty ones too low, so the real gap may be much wider than r²SCAN's.", "With spin–orbit coupling a gap in r²SCAN is usually too narrow, so it needn't be nearer the real one than the gap without."], "caution": "Some of these results are doubtful; see the notes after them.", "structure": {"cell": {"a": 6.204, "b": 10.814, "c": 6.026, "beta": 109.28}, "sites": [["Na", "2a", 0, 0, 0], ["Na", "4g", 0, 0.3536, 0], ["Th", "4h", 0, 0.1672, 0.5], ["Pu", "2d", 0, 0.5, 0.5], ["N", "4i", 0.2582, 0, 0.6856], ["N", "8j", 0.2086, 0.3519, 0.6886]], "relaxed_in": "r²SCAN", "starting_structure": "a calculated one from the Alexandria database"}, "values": {"magnetic_order": "ferromagnetic", "kind_of_order_is_decided_in_this_method": false, "net_moment_μB_per_formula_unit": 1.0, "magnetisation_T": 0.061, "site_moments_μB": {"Pu": 1.45, "N1": -0.09, "N2": -0.09}, "with_spin_orbit": {"sizes_of_spin_moments_μB": {"Pu": 1.28}, "net_spin_moment_μB_per_formula_unit": 0.95}, "without_it_on_the_same_k_points": {"sizes_of_spin_moments_μB": {"Pu": 1.45}, "net_spin_moment_μB_per_formula_unit": 1.0}, "list_of_orders": [{"order": "spins opposed in none of the Pu–Pu pairs at 6.03 Å, none at 6.20 Å and all at 6.23 Å", "energy_meV_per_magnetic_atom": -0.5}, {"order": "spins opposed in none of the Pu–Pu pairs at 6.03 Å, all at 6.20 Å and half at 6.23 Å", "energy_meV_per_magnetic_atom": -0.4}, {"order": "spins opposed in all of the Pu–Pu pairs at 6.03 Å, all at 6.20 Å and half at 6.23 Å", "energy_meV_per_magnetic_atom": -0.2}, {"order": "parallel spins", "energy_meV_per_magnetic_atom": 0}]}, "ground_state": {"method": "r²SCAN", "program": "dft", "energy_above_hull_meV_per_atom": 59}, "notes_on_the_results": {"notes": ["By their coarse meshes of k-points, the list's energies can be several meV off.", "The lowest orders that were compared lie within 1 meV per magnetic atom of each other, so in this method the crystal would order only below about 10 K, if at all, unless other pairs of spins couple more strongly.", "The magnetic order is undecided, since the lowest states are too close to rank with confidence. One of them has opposed spins and no net moment, and the values are for another.", "No state is clearly lower than this one, of those found from seven collinear starts. The list's distances and energies, per Pu, are from rougher runs with fewer k-points, on the structure relaxed from parallel spins. With the full k-points, and relaxed only where that promised a gain, the best other state lies 0.2 meV per Pu lower. That is so slight that parallel spins are shown by convention. The gap depends on the order: in r²SCAN and on the same k-points, another state, with opposed spins and no net moment, has a gap that is 0.16 eV wider. The list leaves out further states, from 0.0 up."]}}